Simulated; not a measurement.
{"formula": "Zr2FeIr", "space_group": "Fm-3m", "property": "orbital make-up of the electronic states", "method": {"name": "r²SCAN, with Löwdin's projections of the states", "program": "our DFT code", "known_error": "In our tests on 61 crystals, our DFT code and VASP agreed within 0.05 eV on a centre and 1 point on a share nine times in ten, but another choice of orbitals often changes a share by 10 to 60% of itself, and typically moves a centre by 0.1 eV, or by 0.3 for an early metal's d and 0.7 for a metal's p."}, "notes": ["Our DFT code projects the states on free atoms' orbitals, made orthogonal by Löwdin's method, and our own script averages over energy, so counts and shares are approximate.", "A shell's centre is the mean energy of the middle 80% of its filled states, over all its element's atoms, and its marks are the means around their 10% and 90% points. Its count includes its share of the bonds, so a formally empty shell has one too.", "Energies are from the Fermi level, and states are counted down to −12 eV, or −17 for Zr 4d. A shell may have gaps between its marks, so its centre is a mean and needn't be a level. Weight in a distant band can pull a mark far out, and the centre too.", "Densities of states are of both spins, and are converged to about 5%, except beside narrow peaks and in dips. Those at the Fermi level are averaged over about 0.1 eV, so beside a steep edge they take in its tail.", "The rest of the states lies in shells that aren't named, such as most elements' outer s, or in no orbital, as between the atoms. Most metals' empty p shells aren't projected on, so their neighbours' counts and shares take in part of that weight.", "These states are calculated without spin–orbit coupling, which would split Ir 5d.", "The remaining notes are on the crystal's structure and ground state.", "r²SCAN puts the magnetic metals Cr, Fe and Co too low in energy beside many of their compounds, so one that has been made can seem unstable, most of all where that element is among its competing phases.", "r²SCAN can give a metal moments that are too large, or that the real one lacks, and can choose the wrong order."], "structure": {"cell": {"a": 6.511}, "sites": [["Zr", "8c", 0.25, 0.25, 0.25], ["Fe", "4a", 0, 0, 0], ["Ir", "4b", 0.5, 0.5, 0.5]], "relaxed_in": "r²SCAN", "starting_structure": "a calculated one from the Alexandria database"}, "values": {"filled_shells": {"Zr 4d": {"electrons_per_atom": 3.1, "centre_eV": -2.7, "lower_mark_eV": -4.7, "upper_mark_eV": -0.6}, "Fe 3d": {"electrons_per_atom": 6.9, "centre_eV": -1.68, "lower_mark_eV": -3.4, "upper_mark_eV": -0.6}, "Ir 5d": {"electrons_per_atom": 7.9, "centre_eV": -3.57, "lower_mark_eV": -4.5, "upper_mark_eV": -1.9}}, "states_at_the_fermi_level_per_eV_per_atom": 0.44, "mean_states_per_eV_per_atom_in_ranges_from_the_fermi_level": {"−1.5 to 0 eV": 0.94, "−0.3 to 0 eV": 0.45, "0 to 0.3 eV": 0.43, "0 to 1.5 eV": 0.84}, "shares_at_the_fermi_level_percent": {"Zr 4d": 48, "Fe 3d": 17, "Ir 5d": 12, "the rest": 23}, "states_at_the_fermi_level_per_eV_per_atom_of_its_element": {"Zr 4d": 0.43, "Fe 3d": 0.31, "Ir 5d": 0.21}}, "ground_state": {"method": "r²SCAN", "program": "our DFT code", "energy_above_hull_meV_per_atom": 59, "magnetic_order": "ferromagnetic"}, "notes_on_the_results": {"notes": ["Within 1.5 eV of the Fermi level the density of states, per eV and atom and averaged over about 0.1 eV, is highest (1.34) at the upper end of that range. Within 1.5 eV of the Fermi level it is lowest (0.40) at +0.05 eV."]}, "run_times": {"this_property": ["Our DFT code, r²SCAN single point with density of states (4 atoms, 10×10×10 k-mesh, 18×18×18 k-mesh for the density of states, spin-polarised): 32 s on 4 vCPUs (AMD EPYC)."]}}